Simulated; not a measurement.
{"formula": "NiPd3Zn12", "space_group": "P4/mmm", "property": "optical response and colour of a metal", "method": {"name": "r²SCAN", "program": "dft", "known_error": "In our tests on 21 metals, its reflectance near 633 nm missed the measured one by 4 percentage points in the median, but by 19 to 28 in copper, TiN and AuAl₂, and in an earlier test by 38 in VN."}, "notes": ["The spectrum is that of independent particles, without local fields or spin–orbit coupling. The free electrons' damping isn't calculated, but taken as 0.1 eV. The transitions between bands are smeared by 0.1 eV, and their lifetimes, which would smooth peaks and dips, are left out.", "A reflectance is a flat surface's at normal incidence, and the colour is that of its mirror reflection in daylight. They and ε are means over polarisations. The film is free-standing and has that mean ε, and the sunlight is AM1.5G. The sphere is far smaller than the wavelength, and a value for a range is a mean over photon energy.", "The lowest plasmon is taken as the first energy at which ε₁ rises through zero with an ε₂ under 2, or under 5 if that zero is sharp. The strongest peak of energy loss can lie far higher. Over 8 eV ε₁ often grazes zero, so the plasmon can be many eV wide, and another zero could have counted. Its energy hasn't been tested against measurement."], "structure": {"cell": {"a": 3.794, "c": 15.053}, "sites": [["Ni", "1a", 0, 0, 0], ["Pd", "1b", 0, 0, 0.5], ["Pd", "2g", 0, 0, 0.2447], ["Zn", "1c", 0.5, 0.5, 0], ["Zn", "1d", 0.5, 0.5, 0.5], ["Zn", "2h", 0.5, 0.5, 0.2455], ["Zn", "4i", 0, 0.5, 0.1169], ["Zn", "4i", 0, 0.5, 0.3724]], "relaxed_in": "r²SCAN", "starting_structure": "a calculated one from the Alexandria database"}, "values": {"unscreened_plasma_energy_of_free_electrons_eV": 8.29, "least_unscreened_plasma_energy_over_polarisations_eV": 8.01, "polarisation_of_plasmon_and_onset": "none, as they are those of the mean ε", "lowest_plasmon_eV": 13.69, "interband_onset_eV": null, "reflectance_percent": {"450 nm": 56, "550 nm": 55, "633 nm": 57, "650 nm": 61}, "permittivity_at_633_nm": {"ε1": -5.7, "ε2": 9.4}, "interband_ε2": {"0.5 eV": 37, "0.75 eV": 22, "1 eV": 7.2, "1.25 eV": 3.8, "1.5 eV": 2.8, "2 eV": 9.4, "3 eV": 9.8, "5 eV": 7.1}, "plasmonic_quality_−ε1/ε2_at_633_nm": 0.61, "colour_CIELAB": {"L*": 79, "a*": 1, "b*": 0, "C*": 1}, "sunlight_absorbed_by_an_opaque_piece_percent": 24, "daylight_through_a_10_nm_film_percent": 34, "width_of_hyperbolic_range_eV": 0.0, "absorption_of_a_small_sphere_in_water_um2_per_um3": {"400 to 700 nm": 23, "700 to 1350 nm": 1.9}, "mean_interband_ε2_from_800_to_2500_nm": 12}, "ground_state": {"method": "r²SCAN", "program": "dft", "energy_above_hull_meV_per_atom": 28, "magnetic_order": "none"}, "notes_on_the_results": {"notes": ["The free electrons' plasma energy is 8.29 eV (8.4 across c and 8.0 along c). With the transitions between bands, the lowest plasmon lies at 13.69 eV, where the mean ε₁ rises through zero and ε₂, with the free electrons' part, is 1.2.", "Up to 8 eV, the mean ε₂ of the transitions between bands has local peaks of 12 at 2.4 eV and 9.9 at 4.2 eV. It is already over 1 at 0.3 eV, the lowest energy that is looked at, so no onset is given. A clear window, in which it stays under 1 just above the plasmon, is looked for only where the plasmon lies under 5 eV.", "At 633 nm, depending on the polarisation, it reflects 57% across c and 59% along c, a contrast of 2 points.", "The absorption of a small sphere of it in water has no strong, clear peak between 0.5 and 5 eV, but rises to 75 μm² per μm³ by 5 eV. The sphere's plasmon needs ε₁ near −3.5 and a small ε₂."]}, "run_times": {"this_property": ["r²SCAN single point with independent-particle optics (16 atoms, 256 k-points, 128-point k-mesh for the optics, 200 bands, k·p interpolation between the k-points): 3.1 min on 4 vCPUs (Intel Xeon)."]}}